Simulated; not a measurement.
{"formula": "Co3FeN4", "space_group": "I-42m", "property": "plasma frequency and Fermi velocity", "method": {"name": "r²SCAN", "program": "The DFT code and BoltzTraP2 26.3.1", "known_error": "In our tests on 28 metals, its plasma frequencies missed the measured ones by 13% in the median and were mostly too high, most of all in the magnets Fe and FeSn, at 1.7 and 2.6 times the measured."}, "notes": ["BoltzTraP2 interpolated the bands from 278 irreducible k-points. The sums over the Fermi surface are at 300 K, without spin–orbit coupling. The plasma frequency is Drude's, unscreened. All electrons are taken to have one mean free path λ, which isn't calculated. Correlations that make electrons heavier are left out.", "These are the figures of the magnetic order that is given, and can change much with that order.", "The remaining notes are on the crystal's structure and ground state.", "r²SCAN can give a metal moments that are too large, or that the real one lacks, and can choose the wrong order.", "r²SCAN puts the magnetic metals Cr, Fe and Co too low in energy beside many of their compounds, so this crystal's energy above the hull may be too high."], "caution": "The crystal's structure or ground state is in some doubt; see the notes after the results.", "values": {"plasma_frequency_eV": 3.88, "rms_fermi_velocity_1e5_m_per_s": 3.42, "resistivity_times_mean_free_path_1e-16_ohm_m2": 12.2, "lowest_plasma_frequency_eV": 3.54, "highest_plasma_frequency_eV": 4.04, "resistivity_times_mean_free_path_along_best_axis_1e-16_ohm_m2": 11.6, "resistivity_times_mean_free_path_along_worst_axis_1e-16_ohm_m2": 13.8, "spin_polarisation_of_current_percent": 43}, "structure": {"cell": {"a": 4.225, "c": 8.534}, "sites": [["Co", "2a", 0, 0, 0], ["Co", "4d", 0, 0.5, 0.25], ["Fe", "2b", 0, 0, 0.5], ["N", "8i", 0.2443, 0.2443, 0.3787]], "relaxed_in": "r²SCAN", "starting_structure": "a calculated one from the Alexandria database"}, "ground_state": {"method": "r²SCAN", "program": "dft", "energy_above_hull_meV_per_atom": 129, "magnetic_order": "ferrimagnetic", "kind_of_order_is_decided_in_this_method": false}, "notes_on_the_results": {"notes": ["The plasma frequency is 4.04 eV in the ab plane and 3.54 along c, with a root mean square of 3.88.", "The resistivity times λ is 11.6 × 10⁻¹⁶ Ω m² in the ab plane and 13.8 along c, with a harmonic mean of 12.2.", "The mean plasma frequency is 3.28 eV for the majority spin and 2.07 eV for the minority spin, which add in squares. In these sums the two spins have 0.23 and 0.24 states per eV and atom, with root-mean-square velocities of 4.14 and 2.55 × 10⁵ m/s. With one relaxation time, the current's spin polarisation is 43%, in favour of the majority spin.", "The remaining notes are on the crystal's structure and ground state.", "The magnetic order is undecided, since the lowest states are too close to rank with confidence."]}, "run_times": {"this_property": ["r²SCAN single point with band energies, 3 runs (8 atoms, 1,152 k-points, spin-polarised): from 14 s (bands at 100 k-points) to 22 s (bands at 278 k-points) on 16 vCPUs (AMD EPYC), summing to 52 s.", "BoltzTraP2, band interpolation and Boltzmann transport, 2 runs (8 atoms, 12 bands): 5 s (100 irreducible k-points) and 5 s (278 irreducible k-points) on 4 vCPUs (AMD EPYC).", "Together these used 15 vCPU-minutes."]}}